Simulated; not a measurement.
{"formula": "Bi12VO20", "space_group": "I23", "property": "pair of antisites", "of": {"defect": "Bi and V on each other's sites", "charge": 0}, "method": {"name": "r²SCAN+U (U = 1 eV on V) supercell, relaxed in a fixed cell", "program": "dft", "known_error": "It wasn't checked against measurement; in our tests larger cells changed it by up to 0.52 eV, and may change it by more where the two atoms aren't neighbours or leave their sites."}, "notes": ["Two nearby atoms of unlike elements, from among Bi and V, were exchanged in a supercell of 66 atoms that repeats every 10.3 Å, and all atoms were relaxed in the fixed cell.", "The values leave out spin–orbit coupling."], "caution": "Some of these results are doubtful; see the notes after them.", "structure": {"cell": {"a": 10.256}, "sites": [["Bi", "24f", 0.0222, 0.1765, 0.6764], ["V", "2a", 0, 0, 0], ["O", "8c", 0.0971, 0.0971, 0.0971], ["O", "8c", 0.3022, 0.3022, 0.3022], ["O", "24f", 0.0091, 0.3667, 0.2524]], "relaxed_in": "r²SCAN+U (U = 1 eV on V)", "starting_structure": "a guess, made by putting other elements into another crystal's structure, and relaxing or resizing it with learned potentials"}, "values": {"energy_to_exchange_two_nearby_atoms_eV": 0.39}, "ground_state": {"method": "r²SCAN+U", "program": "dft", "energy_above_hull_meV_per_atom": 15, "magnetic_order": "none"}, "notes_on_the_results": {"notes": ["The pair is Bi–V (3.79 Å), whose exchange takes 0.39 eV.", "The mean distance to the atoms that were nearest to each site goes from 2.17 to 1.99 Å with V on Bi's site (3 O, which end at 1.89 to 2.15 Å) and from 1.73 to 2.22 Å with Bi on V's site (4 O, which end at 2.10 to 2.51 Å). The distances that shorten by 0.4 Å or more, to under 3.6 Å, are 1 O–V from 2.75 to 1.84 Å, 2 Bi–O from 2.75 to 2.31 Å, 1 Bi–O from 3.72 to 2.35 Å, 2 O–O from 3.34 to 2.87 Å, 1 O–O from 4.51 to 3.06 Å, 1 O–O from 4.66 to 3.39 Å and 1 more, which may include new bonds. One O atom moves by 1.8 Å.", "The exchanged atoms' moments: V +1.4 μB, against +0.0 on its own site. Each is counted in a sphere whose size follows the atom's shortest bond, so part of a change can come from that. It has a moment of 2.00 μB.", "With a U, electrons can settle in several states. Those beside the swap weren't fully searched, and no start moved an electron between atoms, so a lower state may have been missed.", "A learned potential (PET-OMat) gave DFT its first guess, and found no other low minimum by pushing the atoms around this pair, leaving aside any in which it goes back.", "The remaining notes are on the crystal's structure and ground state.", "Another structure of this formula, one built by analogy with a form of Bi₁₂ZnO₂₀, in space group I222, which starts out like the crystal and relaxes to a lower minimum, lies 7 meV per atom below the crystal.", "The ground state's Fermi level lies about 0.3 eV above a gap of about 2.9 eV, with 1 electron between them for every 33 atoms. A functional without exact exchange, or a high symmetry, can spread out a carrier that the real crystal traps.", "The crystal comes out as a metal with its U, which suits insulators: a U favours moments, and an order of charges or orbitals that would open a gap can be missed.", "Spin–orbit coupling takes the ground state's density of states at the Fermi level from 0.22 to 0.16 per eV per atom."]}, "run_times": {"this_property": ["The learned potential PET-OMat, relaxations of a supercell with an antisite pair (66 atoms, 1 defect position): 81 s on 16 vCPUs (AMD EPYC).", "r²SCAN+U relaxation in a fixed cell, 3 runs (66 atoms, 3×3×3 k-mesh): from 1.7 min (7 steps) to 8.3 min (spin-polarised, 13 steps) on 16 vCPUs (AMD EPYC), summing to 13 min.", "r²SCAN+U single point, 3 runs: from 22 s (33 atoms, 256 k-points) to 10 min (66 atoms, 128 k-points, spin-polarised) on 16 vCPUs (AMD EPYC), summing to 13 min.", "r²SCAN+U single point (33 atoms, 54 k-points): 28 s on 4 vCPUs (AMD EPYC).", "Together these used 7.3 vCPU-hours.", "Its runs, timed or not, include those on the perfect crystal."]}}